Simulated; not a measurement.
{"formula": "Rb2NaZn2H5C4O14", "space_group": "P2_1/c", "property": "electric field gradients and quadrupole couplings", "method": {"name": "r²SCAN+rVV10", "program": "dft", "known_error": "In our tests on 74 crystals, 83 quadrupole couplings of various elements lay typically 10% from the measured ones, and within 25% four times in five, though small ones can be far off."}, "notes": ["The gradients are for atoms at rest. Vzz is the tensor's principal value of largest size. A coupling is the size of eQVzz/h, for the isotope's tabulated quadrupole moment Q (Stone, IAEA, INDC(NDS)-0833, 2021). A site's number counts its element's sites in the structure's order.", "Our tests had no ²H. Where water or a CH₃, NH₃ or NH₄ group turns, a measured coupling is an average, and can be far smaller.", "The remaining notes are on the crystal's structure and ground state.", "The gap in r²SCAN+rVV10 is typically 20 to 30% too narrow, by our tests."], "caution": "Some of these results are doubtful; see the notes after them.", "values": {"sites": {"Rb": {"Vzz_1e21_V_per_m2": -4.05, "asymmetry": 0.87, "isotope": "87Rb", "quadrupole_coupling_size_MHz": 13.1, "highest_NQR_line_MHz": 7.3}, "Na": {"Vzz_1e21_V_per_m2": 1.82, "asymmetry": 0.41, "Vzz_axis": "at 85° to its shortest bond (to O)", "isotope": "23Na", "quadrupole_coupling_size_MHz": 4.59, "highest_NQR_line_MHz": 2.36}, "Zn": {"Vzz_1e21_V_per_m2": -2.02, "asymmetry": 0.71, "isotope": "67Zn", "quadrupole_coupling_size_MHz": 5.96, "highest_NQR_line_MHz": 1.66}, "H1": {"Vzz_1e21_V_per_m2": -0.28, "asymmetry": 0.69, "isotope": "2H", "quadrupole_coupling_size_MHz": 0.019, "highest_NQR_line_MHz": 0.018}, "H2": {"Vzz_1e21_V_per_m2": 2.52, "asymmetry": 0.14, "isotope": "2H", "quadrupole_coupling_size_MHz": 0.174, "highest_NQR_line_MHz": 0.137}, "H3": {"Vzz_1e21_V_per_m2": 2.97, "asymmetry": 0.13, "isotope": "2H", "quadrupole_coupling_size_MHz": 0.205, "highest_NQR_line_MHz": 0.161}, "C1": {"Vzz_1e21_V_per_m2": 2.81, "asymmetry": 0.18}, "C2": {"Vzz_1e21_V_per_m2": 3.14, "asymmetry": 0.15}, "O1": {"Vzz_1e21_V_per_m2": 12.6, "asymmetry": 0.58, "isotope": "17O", "quadrupole_coupling_size_MHz": 7.82, "highest_NQR_line_MHz": 2.22}, "O2": {"Vzz_1e21_V_per_m2": -11.7, "asymmetry": 0.94, "isotope": "17O", "quadrupole_coupling_size_MHz": 7.23, "highest_NQR_line_MHz": 1.93}, "O3": {"Vzz_1e21_V_per_m2": -11.4, "asymmetry": 0.69, "isotope": "17O", "quadrupole_coupling_size_MHz": 7.05, "highest_NQR_line_MHz": 1.96}, "O4": {"Vzz_1e21_V_per_m2": 11.9, "asymmetry": 0.58, "isotope": "17O", "quadrupole_coupling_size_MHz": 7.39, "highest_NQR_line_MHz": 2.1}, "O5": {"Vzz_1e21_V_per_m2": 12.2, "asymmetry": 0.71, "isotope": "17O", "quadrupole_coupling_size_MHz": 7.56, "highest_NQR_line_MHz": 2.1}, "O6": {"Vzz_1e21_V_per_m2": -13.8, "asymmetry": 0.79, "isotope": "17O", "quadrupole_coupling_size_MHz": 8.57, "highest_NQR_line_MHz": 2.34}, "O7": {"Vzz_1e21_V_per_m2": 12.3, "asymmetry": 0.23, "isotope": "17O", "quadrupole_coupling_size_MHz": 7.59, "highest_NQR_line_MHz": 2.25}}}, "structure": {"cell": {"a": 5.177, "b": 11.101, "c": 11.611, "beta": 114.47}, "sites": [["Rb", "4e", 0.044, 0.1646, 0.574], ["Na", "2a", 0, 0, 0], ["Zn", "4e", 0.3309, 0.6052, 0.2957], ["H", "2d", 0.5, 0, 0.5], ["H", "4e", 0.0588, 0.6953, 0.6832], ["H", "4e", 0.3792, 0.6664, 0.7262], ["C", "4e", 0.2879, 0.0739, 0.3182], ["C", "4e", 0.4298, 0.1235, 0.9345], ["O", "4e", 0.0583, 0.0648, 0.3336], ["O", "4e", 0.2093, 0.1622, 0.9444], ["O", "4e", 0.2498, 0.7121, 0.7535], ["O", "4e", 0.2924, 0.1138, 0.2157], ["O", "4e", 0.3302, 0.6177, 0.4667], ["O", "4e", 0.4222, 0.0874, 0.8273], ["O", "4e", 0.4729, 0.5418, 0.0905]], "relaxed_in": "r²SCAN+rVV10", "starting_structure": "a measured one from the Crystallography Open Database"}, "ground_state": {"method": "r²SCAN+rVV10", "program": "dft", "energy_above_hull_meV_per_atom": 0, "magnetic_order": "none"}, "notes_on_the_results": {"notes": ["Where the asymmetry is near 1, Vzz's sign and axis say little."]}, "run_times": {"this_property": ["r²SCAN+rVV10 single point with electric field gradients (56 atoms, 72 k-points): 29 s on 16 vCPUs (AMD EPYC)."]}}